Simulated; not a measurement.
{"formula": "Ge5Te6", "space_group": "C2/m", "property": "surface energy and work function", "of": {"face": "(1 3 1)", "terminations": ["Ge3Te3 (out of Ge5Te6), with Ge5Te6 at 2.89 Å beneath it as cut", "Ge2Te3 (out of Ge5Te6), with Ge5Te6 at 2.88 Å beneath it as cut"]}, "method": {"name": "r²SCAN+rVV10 on a slab", "program": "dft", "known_error": "In our r²SCAN tests, work functions were 0.2 eV too low on average and up to 0.7 (37 faces of 16 crystals), and five elements' mean surface energies within 21% of measurement; compounds' are untested."}, "notes": ["The surface stress is rough: in our test on one face of a metal, it went from 0.8 to 1.9 N/m with the mesh and the thickness.", "The cut isn't flat, but goes round some atoms.", "The cut breaks 14.8 Ge–Te (2.91 to 3.05 Å) bonds per nm², for the two new faces together.", "The slab's two sides differ, so its energy and stress are their means, and any pair of numbers is in the order of the terminations.", "The slab is bare and stoichiometric. A learned potential (PET-OMat) chose its cut and starting positions, from which r²SCAN+rVV10 relaxed it, with its middle held. A reconstruction may have been missed, and no other thickness was tried.", "The values leave out spin–orbit coupling."], "caution": "Some of these results are doubtful; see the notes after them.", "structure": {"cell": {"a": 7.098, "b": 12.471, "c": 7.109, "beta": 109.92}, "sites": [["Ge", "2a", 0, 0, 0], ["Ge", "4g", 0, 0.3165, 0], ["Ge", "4h", 0, 0.1579, 0.5], ["Te", "4i", 0.2521, 0, 0.7526], ["Te", "8j", 0.2445, 0.3352, 0.7449]], "relaxed_in": "r²SCAN+rVV10", "starting_structure": "a calculated one from the Alexandria database", "slab": {"atoms": 44, "thickness_A": 11.6, "surface_cell": {"a": 9.21, "b": 11.63, "gamma": 71.5}}}, "values": {"mean_surface_energy_J_per_m2": 0.36, "work_function_eV": [4.83, 4.82], "mean_tensile_surface_stress_averaged_over_directions_N_per_m": 0.2, "outer_atoms_move_out_from_slab_middle_A": [{"Te": {"least": -0.04, "greatest": 0.06}, "Ge": {"least": -0.12, "greatest": 0.01}}, {"Ge": {"least": -0.36, "greatest": 0.08}, "Te": {"least": -0.04, "greatest": 0.28}}]}, "ground_state": {"method": "r²SCAN+rVV10", "program": "dft", "energy_above_hull_meV_per_atom": 53, "magnetic_order": "none"}, "notes_on_the_results": {"notes": ["The atoms of so soft a crystal can stay where the learned potential left them, with forces under the limit, so the outer atoms' moves are unsure.", "Another cut of this face gives 0.35 J/m²."]}, "run_times": {"this_property": ["The learned potential PET-OMat, first guess at the structure, which DFT may not use (11 atoms): 9 s on 4 vCPUs (AMD EPYC).", "The learned potential PET-OMat, screening and relaxations of candidate slabs, 3 runs (at most 112 atoms): from 46 s (1 face) to 8.4 min (17 faces) on 16 vCPUs, summing to 10 min.", "r²SCAN+rVV10 relaxation in a fixed cell, 4 runs (44 atoms, cell with vacuum): from 57 s (15 k-points, 5 steps) to 2.2 min (16 k-points, 11 steps) on 16 vCPUs (AMD EPYC), summing to 5.8 min.", "r²SCAN+rVV10 single point, 7 runs: from 34 s (11 atoms, 690 k-points) to 1.9 min (44 atoms, 30 k-points, cell with vacuum) on 16 vCPUs, summing to 8.4 min.", "Together these used 6.5 vCPU-hours.", "These runs were for 4 cuts of its faces together."]}}